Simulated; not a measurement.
{"title": "H* + H* → H₂(g), at neighbouring atoms of two dimers in one row (Ge–H and Ge–H) on H-covered Ge(001)-2×1, with one B atom as the first atom's partner in its dimer", "sort": "recombinative desorption", "process": "epitaxy on Ge from the vapour, or its doping, pretreatment or contamination", "equation": "H* + H* → H₂(g)", "surface": "H-covered Ge(001)-2×1, with one B atom as the first atom's partner in its dimer: rows of dimers, eight to a cell. Each dangling bond bears H, except on B. The site is neighbouring atoms of two dimers in one row (Ge and Ge), which each bear H. In the equation, * marks a group on the surface.", "series": [{"series": "recombinative desorption, as the crystal changes (reaction: H* + H* → H₂(g); face: (001)-2×1; cover of the other sites: H; site: neighbouring atoms of two dimers in one row; a guest atom: with one B atom as the first atom's partner in its dimer)", "what_changes": "the crystal", "here": "Ge, at neighbouring atoms of two dimers in one row (Ge–H and Ge–H)"}, {"series": "recombinative desorption, as a guest atom changes (reaction: H* + H* → H₂(g); crystal: Ge; face: (001)-2×1; cover of the other sites: H; at neighbouring atoms of two dimers in one row (Ge–H and Ge–H))", "what_changes": "a guest atom", "here": "with one B atom as the first atom's partner in its dimer"}, {"series": "recombinative desorption, as the cover of the other sites changes (reaction: H* + H* → H₂(g); crystal: Ge; face: (001)-2×1; a guest atom: with one B atom as the first atom's partner in its dimer; at neighbouring atoms of two dimers in one row (Ge–H and Ge–H))", "what_changes": "the cover of the other sites", "here": "H"}, {"series": "recombinative desorption, as the reaction changes (crystal: Ge; face: (001)-2×1; cover of the other sites: H; site: neighbouring atoms of two dimers in one row; a guest atom: with one B atom as the first atom's partner in its dimer)", "what_changes": "the reaction", "here": "H* + H* → H₂(g), at neighbouring atoms of two dimers in one row (Ge–H and Ge–H)"}], "method": {"slab": "The slab has 7 atomic layers, and was built at the bulk's r²SCAN+rVV10 lattice constants. Its lowest two layers are held, as is the underside's ending of H. The top's reconstruction and cover were chosen, and weren't tested against others. For this record DFT relaxed all but the 64 held atoms of the slab's 159 (BGe₁₁₁H₄₇), in a periodic cell of 16.00 by 16.00 Å at 90° (2.56 nm²) that is 25 Å high.", "dft": "Plane-wave PAW DFT in our DFT code, with a cutoff of 510 eV (around which the plane waves fade out), the single k-point (0.25, 0.25), Gaussian smearing of 0.02 eV and a dipole correction. Each gas is one molecule in a box, at the same cutoff. Structures were converged on r²SCAN+rVV10's own forces, to 0.03 eV/Å unless a doubt says otherwise, by our optimiser, in which a learned potential only chooses the next point. Each energy is then a single point with a search for lower electronic states, magnetic ones included. The values in HSE06-D3(BJ), rev-vdW-DF2 and RPBE are such single points on r²SCAN+rVV10's structures, and not those methods' own minima or saddles. RPBE has no dispersion term, so can put a state that dispersion binds, as it does a large adsorbed molecule, far too high.", "search": "Paths were searched with the potential PET-MAD (PET-MAD-S 1.6, learned from r²SCAN without spin), with D3(BJ) added. From 1 choice of reacting atoms it relaxed 95 poses with the bonds half made, tried to climb from 1 of them to saddles, and drove the bonds from 10 other starts, and found 11 paths, repeats included. One of the lowest paths was then tried in DFT. Each saddle has a negative curvature in DFT, and was followed down on both sides. A lower path, or another reaction altogether, may exist.", "clusters": "A value “on a cluster” is the slab's in HSE06-D3(BJ), plus the named method's less HSE06-D3(BJ)'s on H19BGe14, which is cut from each structure around the reacting atoms, with H on its 16 cut bonds. A gas is its own cluster. Those runs are our DFT code's, all-electron and scalar-relativistic, with the functionals in x2c-TZVPPall with added diffuse functions, and with no counterpoise correction. Whatever the cluster leaves out, such as most of a molecule's binding by dispersion, stays the hybrid's. As a test of the cut, the change from r²SCAN+rVV10 to HSE06-D3(BJ) in the barrier differs by 0.01 eV between cluster and slab, or 1% of that value.", "zero_point_terms": "They are harmonic, from the vibrations of 10 atoms at and around the reacting bonds, with all the others held. Each is for r²SCAN+rVV10's own states, and needn't suit a method whose value is between others."}, "known_errors": ["This sort of step missed our check against measurements. Against 6 measured barriers to the desorption of H₂ from Si, Ge and diamond, and of HCl and HBr from Ge, with zero-point terms added and the lowest of our mechanisms for each, r²SCAN+rVV10 was off by 0.33 eV on average (15% of their mean size), and too high in 4. On the same structures the error was 0.34 eV (15%) in HSE06-D3(BJ), 0.43 eV (19%) in rev-vdW-DF2, 0.49 eV (21%) in RPBE. Of 8 differences over 0.3 eV between those cases, r²SCAN+rVV10 had the right sign in 8, and was off by 0.63 eV (39%) on average. Most of the references rest on desorption peaks with an assumed prefactor, and are uncertain by about 15%. The largest misses, on diamond, are each for one mechanism. ", "In 94 random steps of this kind, a second search with two to four times the tries found a path more than 0.1 eV lower, or one with no barrier, in 6, where barriers averaged 1.0 eV. Six slower ones hadn't ended, and neither search can find a mechanism that wasn't among its routes.", "On our structures, mostly of non-metals, VASP's single points repeated 133 of r²SCAN+rVV10's barriers to 0.008 eV on average (1% of their mean size), and 159 reaction energies to 0.012 eV (1%). A finer k-mesh moved such values by under 0.01 eV on average (under 1%), and by 0.17 eV at most.", "Energies are electronic ones, extrapolated to no smearing, with no zero-point, thermal or entropy terms and no spin–orbit coupling. They hold for this slab and coverage, and the slab's size wasn't varied for this case."], "reacting_bonds": {"site_and_mechanism": "the two groups join and leave", "bonds_to_form": ["H158–H159"], "bonds_to_break": ["Ge11–H158", "Ge15–H159"]}, "outcome": "One saddle was found on the path.", "values": [{"quantity": "barrier", "definition": "The energy of the saddle less that of the surface before the step.", "eV": {"r²SCAN+rVV10": 1.6, "HSE06-D3(BJ)": 1.71, "rev-vdW-DF2": 1.3, "RPBE": 1.36, "ωB97M-V on a cluster": 2.2}, "agreement": "The slab's 3 methods with dispersion span 0.41 eV, or 26% of r²SCAN+rVV10's value.", "zero_point_term_to_add_eV": {"r²SCAN+rVV10": -0.1}}, {"quantity": "reverse barrier", "definition": "The energy of the saddle less that of the path's end.", "eV": {"r²SCAN+rVV10": 0.16, "HSE06-D3(BJ)": 0.22, "rev-vdW-DF2": 0.32, "RPBE": 0.39, "ωB97M-V on a cluster": 0.47}, "agreement": "The slab's 3 methods with dispersion span 0.16 eV, or 100% of r²SCAN+rVV10's value.", "zero_point_term_to_add_eV": {"r²SCAN+rVV10": -0.03}}, {"quantity": "reaction energy", "definition": "The energy of the products apart less that of the surface before the step. It's negative where the step releases energy. The surface after is the lowest of 3 relaxed forms.", "eV": {"r²SCAN+rVV10": 1.51, "HSE06-D3(BJ)": 1.59, "rev-vdW-DF2": 1.04, "RPBE": 0.93, "ωB97M-V on a cluster": 1.79}, "agreement": "The slab's 3 methods with dispersion agree on the sign, and span 0.55 eV, or 36% of r²SCAN+rVV10's value. RPBE, without dispersion, has the same sign as r²SCAN+rVV10.", "zero_point_term_to_add_eV": {"r²SCAN+rVV10": -0.14}}, {"quantity": "reaction energy before anything leaves", "definition": "The energy of the path's end less that of the surface before the step.", "eV": {"r²SCAN+rVV10": 1.44, "HSE06-D3(BJ)": 1.49, "rev-vdW-DF2": 0.98, "RPBE": 0.96, "ωB97M-V on a cluster": 1.73}, "agreement": "The slab's 3 methods with dispersion agree on the sign, and span 0.51 eV, or 35% of r²SCAN+rVV10's value. RPBE, without dispersion, has the same sign as r²SCAN+rVV10.", "zero_point_term_to_add_eV": {"r²SCAN+rVV10": -0.08}}, {"quantity": "desorption energy of what leaves", "definition": "The energy of the products apart less that of the path's end. It includes the surface's relaxation afterwards, and no barrier to it was searched for.", "eV": {"r²SCAN+rVV10": 0.06, "HSE06-D3(BJ)": 0.09, "rev-vdW-DF2": 0.05, "RPBE": -0.03, "ωB97M-V on a cluster": 0.06}, "agreement": "The slab's 3 methods with dispersion agree on the sign, and span 0.04 eV.", "zero_point_term_to_add_eV": {"r²SCAN+rVV10": -0.06}}], "rate_constants": {"about": "log₁₀ of rates in s⁻¹ over one saddle at one site, by harmonic transition-state theory. Each takes its method's energies, and r²SCAN+rVV10's quantum vibrations of the atoms that the zero-point terms cover, with those under 50 cm⁻¹ raised to that. The spread is that of the methods with dispersion. It isn't the whole error, since tunnelling, other paths, anharmonic motion and the other atoms' entropy are left out. None is given where a barrier is too low for the theory, or from a molecule that the method binds by under 3kT. They haven't been checked against measurements, and aren't rates of growth or etching.", "tables": [{"of": "From the surface before the step over the saddle.", "rates": [{"celsius": 300, "log10_per_second": {"r²SCAN+rVV10": -0.2, "HSE06-D3(BJ)": -1.1, "rev-vdW-DF2": 2.5, "RPBE": 2.0, "ωB97M-V on a cluster": -5.4}, "spread_in_decades": 7.9}, {"celsius": 400, "log10_per_second": {"r²SCAN+rVV10": 1.8, "HSE06-D3(BJ)": 1.0, "rev-vdW-DF2": 4.1, "RPBE": 3.7, "ωB97M-V on a cluster": -2.6}, "spread_in_decades": 6.7}, {"celsius": 500, "log10_per_second": {"r²SCAN+rVV10": 3.3, "HSE06-D3(BJ)": 2.6, "rev-vdW-DF2": 5.3, "RPBE": 4.9, "ωB97M-V on a cluster": -0.6}, "spread_in_decades": 5.9}]}]}, "states": {"about": "All of these are r²SCAN+rVV10's, unless a key names another method. An atom's number is its place in the cell, and a bonded neighbour is any atom within about 1.3 times the sum of the covalent radii, which at a saddle can be a mere contact. Energies count from the surface before the step, with any arriving gas far away. An imaginary wavenumber is from DFT's curvature along a direction that the optimiser's model gave, so its size is a lower limit. Stiff vibrations are the harmonic ones above 1300 cm⁻¹, of the atoms around the reacting bonds alone. Bader's charges are left out where their basins were doubtful, and on a slab with covalent bonds between like atoms, where their signs can mislead. Löwdin's are on another scale, and are too positive by the electrons that their orbitals miss, as their mean shows. A slab's gap and edges are those of the whole thin slab at its k-points, surface states and underside included, so they aren't the material's own. Those points omit Γ, so they can overstate even the slab's gap, and serve only to compare states. Where a molecule has no bound empty level, its LUMO is a state of its box. The dipole is the whole cell's, and is positive where its positive end is on top.", "in_order": [{"state": "the surface before the step", "is": "a minimum", "energy_eV": 0.0, "lengths_Å": {"H158–H159": 4.02, "Ge11–H158": 1.54, "Ge15–H159": 1.54}, "stiff_vibrations_per_cm": [2044, 2049, 2054], "bonded_neighbours_Å": {"Ge11": "H158 1.54, B12 2.13, Ge27 2.46, Ge23 2.46", "Ge15": "H159 1.54, Ge27 2.44, Ge31 2.45, Ge16 2.49", "H158": "Ge11 1.54", "H159": "Ge15 1.54"}, "loewdin_charges_e": {"Ge11": 0.21, "Ge15": 0.1, "H158": -0.02, "H159": -0.02, "mean of all atoms": 0.03}, "gap_eV": {"r²SCAN+rVV10": 1.29, "HSE06-D3(BJ)": 1.69}, "band_edges_from_the_vacuum_eV": {"r²SCAN+rVV10": {"highest_filled": -5.1, "lowest_empty": -3.81}, "HSE06-D3(BJ)": {"highest_filled": -5.27, "lowest_empty": -3.58}}, "dipole_e_Å": 0.21}, {"state": "the path's start", "is": "a minimum", "energy_eV": 0.0, "lengths_Å": {"H158–H159": 4.01, "Ge11–H158": 1.54, "Ge15–H159": 1.54}}, {"state": "the saddle", "is": "a saddle", "energy_eV": 1.6, "lengths_Å": {"H158–H159": 0.96, "Ge11–H158": 1.92, "Ge15–H159": 1.9}, "angles_deg": {"Ge11–H158–H159": 137, "Ge15–H159–H158": 132}, "imaginary_wavenumber_per_cm": 399, "stiff_vibrations_per_cm": [1351, 2044], "bonded_neighbours_Å": {"Ge11": "H158 1.92, B12 2.13, Ge27 2.43, Ge23 2.51", "Ge15": "H159 1.90, Ge27 2.43, Ge16 2.51, Ge31 2.53", "H158": "H159 0.96, Ge11 1.92", "H159": "H158 0.96, Ge15 1.90"}, "loewdin_charges_e": {"Ge11": 0.15, "Ge15": 0.03, "H158": 0.01, "H159": 0.01, "mean of all atoms": 0.03}, "gap_eV": {"r²SCAN+rVV10": 1.11, "HSE06-D3(BJ)": 1.46}, "dipole_e_Å": 0.17}, {"state": "the path's end", "is": "a minimum", "energy_eV": 1.44, "lengths_Å": {"H158–H159": 0.75, "Ge11–H158": 3.18, "Ge15–H159": 3.0}, "stiff_vibrations_per_cm": [2026, 4322], "bonded_neighbours_Å": {"Ge11": "B12 2.11, Ge27 2.42, Ge23 2.45, Ge43 3.04", "Ge15": "Ge27 2.48, Ge31 2.51, Ge16 2.57", "H158": "H159 0.75", "H159": "H158 0.75"}, "loewdin_charges_e": {"Ge11": 0.26, "Ge15": -0.09, "H158": 0.03, "H159": 0.03, "mean of all atoms": 0.03}, "gap_eV": {"r²SCAN+rVV10": 0.69, "HSE06-D3(BJ)": 0.98}, "dipole_e_Å": 0.09}, {"state": "the surface after the step", "is": "a minimum", "stiff_vibrations_per_cm": [2025], "bonded_neighbours_Å": {"Ge11": "B12 2.11, Ge27 2.42, Ge23 2.45, Ge43 3.00", "Ge15": "Ge27 2.48, Ge31 2.51, Ge16 2.57"}, "loewdin_charges_e": {"Ge11": 0.26, "Ge15": -0.08, "mean of all atoms": 0.03}, "gap_eV": {"r²SCAN+rVV10": 0.66, "HSE06-D3(BJ)": 0.96}, "band_edges_from_the_vacuum_eV": {"r²SCAN+rVV10": {"highest_filled": -5.1, "lowest_empty": -4.45}, "HSE06-D3(BJ)": {"highest_filled": -5.23, "lowest_empty": -4.27}}, "dipole_e_Å": 0.08}, {"state": "the leaving gas", "is": "a molecule of H₂", "lengths_Å": {"H158–H159": 0.74}, "stiff_vibrations_per_cm": [4428], "bonded_neighbours_Å": {"H158": "H159 0.74", "H159": "H158 0.74"}, "loewdin_charges_e": {"H158": 0.04, "H159": 0.04, "mean of all atoms": 0.04}, "homo_lumo_gap_eV": {"r²SCAN+rVV10": 10.91, "HSE06-D3(BJ)": 11.49}}]}, "structures": {"about": "Positions in Å of the reacting groups and the atoms that hold them, with the vacuum along +z. The slab is periodic in its plane, so two bonded atoms may be printed a cell apart. The minima and saddles are r²SCAN+rVV10's.", "the path's start": "Ge11 9.04 8.00 15.22; B12 11.10 8.00 14.71; Ge15 8.74 11.98 15.32; Ge16 11.23 11.90 15.31; Ge23 8.12 6.02 14.07; Ge27 8.12 9.98 14.07; Ge31 8.12 14.00 14.08; Ge43 9.98 9.99 12.48; H158 8.76 8.00 16.73; H159 8.21 11.97 16.77", "the saddle": "Ge11 9.03 8.16 15.20; B12 11.09 8.04 14.70; Ge15 8.75 11.78 15.35; Ge16 11.26 11.87 15.29; Ge23 8.10 6.06 14.17; Ge27 8.15 9.97 13.84; Ge31 8.10 13.93 14.19; Ge43 10.08 9.99 12.39; H158 8.79 9.45 16.59; H159 8.66 10.40 16.66", "the path's end": "Ge11 9.04 8.14 14.84; B12 11.14 8.09 14.62; Ge15 8.60 12.06 15.73; Ge16 11.15 11.96 15.37; Ge23 8.11 6.04 14.00; Ge27 8.07 10.24 14.13; Ge31 8.14 13.94 14.14; Ge43 10.03 9.89 12.56; H158 9.38 9.17 17.83; H159 9.11 9.86 17.71"}, "run_times": ["relaxations with the learned potential PET-MAD and D3(BJ) (159 atoms): 48 s on 8 vCPUs (AMD EPYC).", "search for the step's paths with the learned potential PET-MAD and D3(BJ) (159 atoms): 855 s on 16 vCPUs (AMD EPYC).", "r²SCAN+rVV10 relaxation in our DFT code, with the learned potential PET-MAD choosing the steps, 6 runs (157 to 159 atoms): 165 to 1,868 s each on 16 vCPUs (AMD EPYC, Intel Xeon).", "r²SCAN+rVV10 single point in our DFT code, with a search for lower electronic states, 9 runs (157 to 159 atoms): 315 to 1,039 s each on 16 vCPUs (AMD EPYC, Intel Xeon).", "r²SCAN+rVV10 search for saddles and their ends in our DFT code, with the learned potential PET-MAD choosing the steps (159 atoms): 4,025 s on 16 vCPUs (AMD EPYC).", "r²SCAN+rVV10 relaxation of a molecule in our DFT code, with the learned potential PET-MAD choosing the steps (2 atoms): 24 s on 8 vCPUs (Intel Xeon).", "r²SCAN+rVV10 single point of a molecule in our DFT code, with a search for lower electronic states (2 atoms): 47 s on 8 vCPUs (Intel Xeon).", "rev-vdW-DF2 single point of a molecule in our DFT code, with a search for lower electronic states (2 atoms): 20 s on 8 vCPUs (Intel Xeon).", "RPBE single point of a molecule in our DFT code, with a search for lower electronic states (2 atoms): 12 s on 8 vCPUs (Intel Xeon).", "HSE06-D3(BJ) single point of a molecule in our DFT code, with a search for lower electronic states (2 atoms): 23 s on 8 vCPUs (Intel Xeon).", "rev-vdW-DF2 single point in our DFT code, with a search for lower electronic states (159 atoms): 242 s on 16 vCPUs (AMD EPYC).", "RPBE single point in our DFT code, with a search for lower electronic states (159 atoms): 186 s on 16 vCPUs (AMD EPYC).", "HSE06-D3(BJ) single point in our DFT code, with a search for lower electronic states (159 atoms): 36 s on one H200.", "rev-vdW-DF2 single points on 3 structures in our DFT code, with a search for lower electronic states (159 atoms): 713 s on 16 vCPUs (AMD EPYC).", "RPBE single points on 3 structures in our DFT code, with a search for lower electronic states (159 atoms): 1,378 s on 16 vCPUs (Intel Xeon).", "HSE06-D3(BJ) single points on 3 structures in our DFT code, with a search for lower electronic states (159 atoms): 112 s on one H200.", "r²SCAN+rVV10 force constants by finite differences in our DFT code, 4 runs (157 to 159 atoms): 1,451 to 2,038 s each on 16 vCPUs (AMD EPYC).", "r²SCAN+rVV10 force constants by finite differences in our DFT code (2 atoms): 48 s on 8 vCPUs (Intel Xeon).", "single points of a molecule or a capped cluster in HSE06-D3(BJ), ωB97M-V, r²SCAN+rVV10, in a triple-zeta basis, in our DFT code, 4 runs (32 to 34 atoms): 82 to 109 s each on 16 vCPUs (AMD EPYC).", "single points of a molecule or a capped cluster in HSE06-D3(BJ), ωB97M-V, r²SCAN+rVV10, in a triple-zeta basis, in our DFT code (2 atoms): 8 s on 8 vCPUs (AMD EPYC)."]}